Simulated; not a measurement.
{"formula": "RbAcAu2Sb2", "space_group": "P-3m1", "property": "Bader charges", "method": {"name": "r²SCAN+rVV10, with Bader's analysis of the density", "program": "our DFT code", "known_error": "In our tests on over 100 crystals, our DFT code's and VASP's mean charges of an element differed by 0.01 e in the median, and by about 0.3 e at most, in perchlorates, where our DFT code's match a calculation with all the electrons."}, "notes": ["A Bader charge is not an oxidation state: in a salt it's usually smaller, and in an alloy it also counts how the atoms share the space.", "Our own script averages the atoms' charges, and gives any maximum of the density on a bond between two like atoms of a non-metal or metalloid to those atoms.", "Electrons between the atoms, as in an electride, count as an atom's unless the density has a maximum there.", "The values leave out spin–orbit coupling."], "values": {"mean_charges_e": {"Rb": 0.77, "Ac": 1.85, "Au": -0.84, "Sb": -0.47}, "mean_basin_volumes_Å3": {"Rb": 29.1, "Ac": 25.4, "Au": 30.5, "Sb": 35.2}}, "structure": {"cell": {"a": 4.728, "c": 9.601}, "sites": [["Rb", "1a", 0, 0, 0], ["Ac", "1b", 0, 0, 0.5], ["Au", "2d", "1/3", "2/3", 0.2888], ["Sb", "2d", "1/3", "2/3", 0.7294]], "relaxed_in": "r²SCAN+rVV10", "starting_structure": "a calculated one from the Alexandria database"}, "ground_state": {"method": "r²SCAN+rVV10", "program": "our DFT code", "energy_above_hull_meV_per_atom": 0, "magnetic_order": "none"}, "run_times": {"this_property": ["Our DFT code, r²SCAN+rVV10 single point with Bader charges (6 atoms, 540 k-points): 40 s on 4 vCPUs (Intel Xeon)."]}}